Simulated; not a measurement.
{"formula": "BaBr2", "space_group": "Pnma", "property": "an insulator's gap by self-consistent GW, with excitons in the screening", "method": {"name": "QSGW with the vertex, starting from the crystal as relaxed in r²SCAN+rVV10", "program": "VASP 6.6.1; our DFT code", "as_run": ["QSGW with the vertex, by VASP on top of our DFT code's G₀W₀, on the structure that r²SCAN+rVV10 relaxed in our DFT code, without spin–orbit coupling or phonons. Starting from HSE06, the levels and orbitals are iterated in both G and the screening, first plainly and then with the attraction between electrons and holes in the screening."], "by_quantity": ["band gap, least direct gap: QSGW with the vertex"], "in_general": "Quasiparticle self-consistent GW, with a vertex that adds the attraction between electrons and holes to its screening, and so removes most of plain QSGW's excess. A like method missed measured gaps by 0.3 eV on average over 101 crystals (Großmann and colleagues, 2025). Spin–orbit coupling and phonons, which both narrow gaps, are left out. Our DFT code calculates the first step and VASP the further cycles. Our own scripts extrapolate the first step in plane waves and k-points, add the cycles' change, corrected for their coarse mesh, and interpolate onto denser bands.", "caveats": ["The vertex's step is from 4 k-points, with 48 filled bands and 52 empty ones. The numerical error is about ±0.44 eV, its largest part from the vertex's bands and cycles."]}, "notes": ["QSGW with the vertex, by VASP on top of our DFT code's G₀W₀, on the structure that r²SCAN+rVV10 relaxed in our DFT code, without spin–orbit coupling or phonons. Starting from HSE06, the levels and orbitals are iterated in both G and the screening, first plainly and then with the attraction between electrons and holes in the screening.", "The attraction between electrons and holes makes the electrons screen more strongly, and that is what narrows the gap."], "caution": "Some of these results are doubtful; see the notes after them.", "structure": {"cell": {"a": 8.232, "b": 4.932, "c": 9.921}, "sites": [["Ba", "4c", 0.2487, 0.25, 0.1199], ["Br", "4c", 0.0292, 0.25, 0.8294], ["Br", "4c", 0.1438, 0.25, 0.4312]], "relaxed_in": "r²SCAN+rVV10", "starting_structure": "a measured one from the Crystallography Open Database"}, "values": {"band_gap_by_QSGW_with_the_vertex_in_eV": 7.25, "least_direct_gap_by_QSGW_with_the_vertex_in_eV": 7.25}, "notes_on_the_results": {"notes": ["Band gap by QSGW with the vertex: 7.25 eV, direct, at Γ. Other k-points, in another valley or along a flat band, lie so near an edge in energy that whether the gap is direct is too close to tell.", "Between the two edge states HSE06 gives a gap of 5.34 eV, one step of GW from it gives 7.00, QSGW gives 7.67 and QSGW with the vertex gives 7.25."], "on_the_method": {"uncertainty_of_the_calculation": {"band gap": "0.44 eV"}}}, "run_times": {"this_calculation": ["Our DFT code, G₀W₀@HSE06 quasiparticle energies with their ground state (12 atoms, 8 k-points, 963 bands, 100 eV screening cutoff): 1.8 h on 4 vCPUs (AMD EPYC).", "Our DFT code, G₀W₀@HSE06 quasiparticle energies with their ground state (12 atoms, 16 k-points, 963 bands, 100 eV screening cutoff): 10 min on 16 vCPUs (AMD EPYC).", "Our DFT code, G₀W₀@r²SCAN quasiparticle energies with their ground state, 2 runs (12 atoms, 2 k-points): 74 s (963 bands, 100 eV screening cutoff) and 2.2 min (1,072 bands, 105 eV screening cutoff) on 4 vCPUs (AMD EPYC).", "Our DFT code, G₀W₀@r²SCAN quasiparticle energies with their ground state (12 atoms, 2 k-points, 2,027 bands, 165 eV screening cutoff): 3.8 min on 16 vCPUs (Intel Xeon).", "Our DFT code, G₀W₀@r²SCAN quasiparticle energies with their ground state (12 atoms, 2 k-points, 3,923 bands, 260 eV screening cutoff): 10 min on 60 vCPUs (AMD EPYC).", "Our DFT code, r²SCAN+rVV10 single point with band energies, 2 runs (12 atoms, 24 k-points): 13 s (bands at 2 k-points) and 15 s (bands at 1 k-point) on 4 vCPUs (AMD EPYC)."]}}